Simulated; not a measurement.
{"material": "amorphous Ge₂₈Si₂₄As₈Se₄₀", "family": "infrared chalcogenide glasses", "design": {"base": "Se", "second": "Si", "second_percent": 24, "third": "Ge", "third_percent": 28, "fourth": "As", "fourth_percent": 8}, "nominal_atomic_percent": {"As": 8.0, "Ge": 28.0, "Se": 40.0, "Si": 24.0}, "method": "One cell of this glass, which learned potentials quenched from the melt and DFT then relaxed. One cell's values scatter about the glass's. The melts were cooled under a load, which was chosen to bring six trial glasses near their measured densities. So fast a quench leaves more disorder than a real glass has, and the composition may really crystallise or unmix. VASP then calculated the cells in r²SCAN+rVV10 at one k-point, without spin. A cell counts as relaxed if no force is over 0.15 eV/Å. A learned potential proposes how the ions follow a strain or a field, and directions in which it slides are pinned. That can leave one cell's modulus a fifth too high. The moduli are Voigt's averages, an upper bound. Neighbours are counted within 0.4 Å of the sum of their covalent radii but not across four-membered rings, and their means are over the atoms. The mean bond length averages each kind of bond's median. The formation energy is from the elements' crystals and molecules, whose runs had their own cutoff and k-meshes, with no correction. The electrons' responses are plain r²SCAN's. The spectrum is of independent electrons on a finer mesh, with the empty bands raised by HSE06's shift. Tauc's line is fitted where α is 100,000 to 400,000 per cm. The index is at 1550 nm, from that spectrum alone. The index leaves out the defects' absorption, below the Tauc gap or under 0.25 eV in r²SCAN. A nearly gapless cell's index can be a fifth from the others'.", "check_against_measurements": {"summary": "Against measurements on chalcogenide films and glasses, this method's mean error, and its root-mean-square error in a change, were: density 3% low and 4% (32 cases, and 1 with no value); Young's modulus 14% low and 20% (32 cases); index 7% high and 11% (18 cases); dielectric constant κ 4% high and 24% (8 cases, and 2 with no value); Tauc gap 22% low and 29% (27 cases). Over amorphous materials of all sorts, they were 1% high and 2% for 50 bond lengths, and 1% high and 13% for 53 coordination numbers. Between like materials the Tauc gap did no better than predicting no change. There were too few cases to judge dielectric constant κ. No formation energy or thermal conductivity was compared.", "properties": {"density": {"bar": "met", "least_change_taken_as_resolved": "10%"}, "Young's modulus": {"bar": "missed, with an error in a change of 20%, against a bar of 13% and 44% for predicting no change", "least_change_taken_as_resolved": "22%"}, "refractive index": {"bar": "missed, with an error in a change of 11%, against a bar of 3.5% and 22% for predicting no change", "least_change_taken_as_resolved": "13%"}, "mean bond length": {"bar": "missed, with an error in a change of 2.7% among films, against a bar of 2% and 22% for predicting no change", "least_change_taken_as_resolved": "4%"}, "mean coordination number": {"bar": "missed, with an error in a change of 13% (15% among films), against a bar of 10% and 69% for predicting no change", "least_change_taken_as_resolved": "17%"}}, "failed": {"Tauc gap, between like materials": "an error in a change of 29%, against a bar of 9% and 24% for predicting no change"}}, "atoms_in_the_cell": {"As": 8, "Ge": 28, "Se": 40, "Si": 24}, "density_g_per_cm3": 4.218, "youngs_modulus_gpa": 44.338, "mean_coordination": 3.14, "mean_bond_length_angstrom": 2.401, "formation_energy_ev_per_atom": -0.138, "bulk_modulus_gpa": 30.414, "shear_modulus_gpa": 17.636, "failures": [], "structure_from_the_learned_potential": {"cubic_cell_side_angstrom": 13.69, "positions_angstrom": {"As": [[4.589, 4.161, 11.174], [6.107, 6.633, 6.971], [2.851, 3.651, 0.484], [10.923, 11.232, 1.12], [9.825, 9.246, 9.491], [3.341, 7.935, 11.935], [8.766, 3.674, 6.044], [11.904, 2.984, 8.878]], "Ge": [[9.319, 9.748, 7.144], [11.54, 0.734, 11.842], [8.281, 7.701, 6.205], [5.972, 11.703, 5.289], [11.427, 9.773, 5.751], [9.67, 5.798, 6.858], [6.927, 8.505, 2.648], [6.978, 7.869, 0.206], [5.056, 10.314, 1.124], [9.105, 2.443, 3.14], [9.284, 10.725, 2.961], [7.66, 3.13, 9.741], [7.477, 9.137, 10.124], [7.748, 11.719, 7.05], [1.285, 6.75, 12.612], [10.819, 13.567, 0.422], [6.719, 11.295, 9.225], [8.337, 12.843, 10.243], [9.491, 2.567, 8.149], [11.992, 12.911, 9.701], [10.303, 11.371, 10.68], [9.062, 8.211, 3.787], [6.445, 6.962, 9.453], [1.758, 13.521, 0.22], [6.718, 11.123, 2.934], [2.823, 1.482, 1.771], [7.499, 1.244, 11.27], [4.682, 6.982, 0.073]], "Se": [[1.046, 0.274, 7.612], [3.1, 5.711, 8.538], [0.592, 4.819, 11.375], [11.817, 1.614, 5.438], [1.451, 1.631, 3.686], [13.231, 6.82, 8.817], [10.034, 5.809, 9.331], [9.188, 13.687, 7.988], [12.188, 1.388, 1.685], [13.488, 8.537, 11.864], [10.45, 12.006, 4.831], [2.044, 6.208, 3.025], [4.481, 11.878, 9.774], [8.617, 0.695, 1.115], [3.317, 11.773, 13.228], [1.727, 7.747, 5.827], [5.257, 1.047, 12.103], [3.127, 9.614, 2.503], [5.8, 2.814, 8.307], [7.753, 0.851, 4.565], [0.751, 12.041, 1.769], [9.897, 5.998, 2.993], [12.403, 8.359, 1.599], [10.589, 2.937, 12.359], [1.805, 11.321, 5.279], [12.641, 10.772, 7.729], [5.079, 0.975, 2.195], [4.927, 3.542, 5.023], [1.008, 3.706, 6.899], [12.969, 4.522, 1.52], [4.967, 9.75, 6.37], [10.678, 6.263, 12.957], [2.24, 9.423, 8.838], [11.802, 5.538, 5.793], [1.889, 1.56, 10.754], [4.528, 13.567, 5.757], [7.014, 11.804, 12.832], [0.227, 12.087, 11.089], [5.495, 6.863, 3.606], [7.224, 3.94, 2.516]], "Si": [[12.868, 4.847, 7.65], [8.548, 2.233, 13.112], [5.575, 1.399, 4.431], [2.379, 3.51, 11.81], [5.004, 12.509, 11.871], [1.307, 5.482, 1.039], [8.031, 5.463, 10.446], [6.499, 4.184, 6.645], [0.098, 12.227, 6.473], [7.327, 4.081, 0.276], [0.31, 0.432, 12.053], [5.03, 4.622, 13.443], [13.578, 0.102, 2.901], [11.528, 6.289, 1.529], [12.45, 13.205, 4.828], [11.614, 8.477, 13.114], [1.615, 7.374, 8.059], [10.045, 10.229, 12.815], [8.237, 6.011, 12.857], [2.685, 9.674, 6.586], [7.746, 9.614, 12.475], [13.238, 1.947, 7.209], [4.267, 6.374, 10.382], [3.798, 7.485, 2.27]]}}, "structure_relaxed_by_dft": {"cubic_cell_side_angstrom": 13.654, "positions_angstrom": {"As": [[4.587, 4.122, 11.133], [6.005, 6.617, 6.99], [2.872, 3.557, 0.463], [10.82, 11.172, 1.153], [9.797, 9.27, 9.429], [3.322, 7.869, 11.935], [8.697, 3.732, 6.03], [11.847, 3.048, 8.796]], "Ge": [[9.245, 9.772, 7.089], [11.53, 0.683, 11.756], [8.149, 7.715, 6.176], [5.843, 11.843, 5.226], [11.324, 9.732, 5.626], [9.586, 5.866, 6.92], [6.878, 8.521, 2.526], [7.077, 7.776, 0.152], [5.188, 10.232, 1.557], [9.147, 2.415, 3.093], [9.069, 10.956, 2.939], [7.658, 3.107, 9.727], [7.443, 9.153, 10.051], [7.655, 11.734, 6.95], [1.259, 6.685, 12.653], [10.823, 13.461, 0.374], [6.657, 11.309, 9.146], [8.263, 12.804, 10.219], [9.447, 2.555, 8.076], [11.966, 12.852, 9.533], [10.264, 11.393, 10.641], [9.021, 8.371, 3.81], [6.414, 6.943, 9.475], [1.781, 13.384, 0.166], [6.537, 11.999, 2.809], [2.921, 1.295, 1.754], [7.446, 1.213, 11.257], [4.737, 6.964, 0.097]], "Se": [[0.967, 0.321, 7.634], [3.052, 5.611, 8.553], [0.555, 4.743, 11.406], [11.765, 1.636, 5.351], [1.495, 1.489, 3.648], [13.225, 6.843, 8.759], [10.068, 5.853, 9.366], [9.207, 13.647, 7.956], [12.234, 1.342, 1.591], [13.469, 8.48, 11.85], [10.414, 12.022, 4.804], [2.205, 5.951, 3.08], [4.435, 11.923, 9.711], [8.64, 0.655, 1.126], [3.216, 11.599, 13.098], [1.827, 7.703, 5.772], [5.216, 1.006, 12.179], [3.137, 9.426, 2.687], [5.793, 2.761, 8.292], [7.83, 0.995, 4.786], [0.729, 11.902, 1.724], [9.629, 6.07, 2.859], [12.381, 8.332, 1.604], [10.583, 2.913, 12.318], [1.827, 11.341, 5.278], [12.58, 10.731, 7.692], [5.26, 0.752, 2.351], [4.894, 3.569, 5.016], [0.948, 3.767, 6.716], [12.937, 4.537, 1.824], [4.996, 9.75, 6.17], [10.743, 6.152, 12.949], [2.339, 9.372, 8.798], [11.678, 5.694, 5.739], [1.928, 1.533, 10.679], [4.5, 0.034, 5.979], [6.943, 11.752, 12.819], [0.198, 12.043, 10.986], [5.671, 6.706, 3.538], [7.182, 3.799, 2.481]], "Si": [[12.798, 4.911, 7.533], [8.554, 2.197, 13.076], [5.618, 1.425, 4.59], [2.382, 3.46, 11.772], [4.918, 12.434, 11.863], [1.312, 5.385, 1.112], [8.049, 5.429, 10.416], [6.441, 4.203, 6.666], [0.09, 12.216, 6.462], [7.308, 4.019, 0.253], [0.333, 0.418, 11.98], [5.01, 4.606, 13.403], [13.556, 0.019, 2.837], [11.454, 6.27, 1.607], [12.418, 13.18, 4.785], [11.575, 8.421, 13.087], [1.653, 7.343, 8.01], [10.013, 10.211, 12.764], [8.293, 5.916, 12.789], [2.733, 9.659, 6.532], [7.717, 9.578, 12.399], [13.17, 2.012, 7.122], [4.234, 6.325, 10.376], [3.878, 7.35, 2.342]]}}, "run_times": ["melt and quench on a learned NEP in LAMMPS, and an anneal on PET-MAD-S 1.6, 6 runs (100 atoms): 855 to 1,279 s each on 4 vCPUs (AMD EPYC, Intel Xeon).", "r²SCAN+rVV10 relaxation in VASP, 6 runs (100 atoms): 438 to 776 s each on 16 vCPUs (AMD EPYC).", "r²SCAN response to a field in VASP, 4 runs (100 atoms): 1,507 to 2,586 s each on 16 vCPUs (AMD EPYC).", "r²SCAN+rVV10 force constants in VASP, with no result: 171 s on 16 vCPUs (Intel Xeon).", "r²SCAN+rVV10 elastic constants in VASP, 6 runs (100 atoms): 752 to 1,199 s each on 16 vCPUs (AMD EPYC, Intel Xeon).", "HSE06 levels in VASP, 4 runs (100 atoms): 100 to 215 s each on 16 vCPUs (AMD EPYC, Intel Xeon).", "r²SCAN optical spectrum in VASP, 4 runs (100 atoms): 425 to 539 s each on 16 vCPUs (AMD EPYC).", "r²SCAN+rVV10 force constants in VASP, 3 runs (100 atoms): 344 to 604 s each on 16 vCPUs (AMD EPYC, Intel Xeon)."]}